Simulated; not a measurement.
{"formula": "Ca7SiN6", "space_group": "Pbcn", "property": "Bader charges", "method": {"name": "r²SCAN, with Bader's analysis of the density", "program": "our DFT code", "known_error": "In our tests on over 100 crystals, our DFT code's and VASP's mean charges of an element differed by 0.01 e in the median, and by about 0.3 e at most, in perchlorates, where our DFT code's match a calculation with all the electrons."}, "notes": ["Sites are numbered by element in the order of the structure's list, and are given only where an element's atoms differ by 0.05 e or more.", "A Bader charge is not an oxidation state: in a salt it's usually smaller, and in an alloy it also counts how the atoms share the space.", "Our own script averages the atoms' charges, and gives any maximum of the density on a bond between two like atoms of a non-metal or metalloid to those atoms.", "The remaining notes are on the crystal's structure and ground state.", "The gap in r²SCAN is typically 20 to 30% too narrow, by our tests."], "structure": {"cell": {"a": 10.728, "b": 6.132, "c": 12.922}, "sites": [["Ca", "4c", 0, 0.059, 0.25], ["Ca", "8d", 0.0389, 0.2355, 0.5212], ["Ca", "8d", 0.2047, 0.3888, 0.1212], ["Ca", "8d", 0.2269, 0.3555, 0.8745], ["Si", "4c", 0, 0.5684, 0.25], ["N", "8d", 0.0455, 0.4009, 0.3548], ["N", "8d", 0.1262, 0.2624, 0.7095], ["N", "8d", 0.1667, 0.0924, 0.997]], "relaxed_in": "r²SCAN", "starting_structure": "a calculated one from the Materials Project"}, "values": {"mean_charges_e": {"Ca": 1.4, "Si": 3.06, "N": -2.15}, "charges_of_unlike_sites_e": {"N1": -2.22, "N2": -2.21, "N3": -2.01}, "mean_basin_volumes_Å3": {"Ca": 13.1, "Si": 3.5, "N": 19.5}}, "ground_state": {"method": "r²SCAN", "program": "our DFT code", "energy_above_hull_meV_per_atom": 0, "magnetic_order": "none"}, "run_times": {"this_property": ["Our DFT code, r²SCAN single point with Bader charges (56 atoms, 54 k-points): 34 s on 16 vCPUs (AMD EPYC)."]}}